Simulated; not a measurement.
{"formula": "AgAl3As2Te2", "space_group": "P-4m2", "property": "infrared spectrum", "method": {"name": "r²SCAN+rVV10, from the harmonic vibrations at Γ and the Born charges, with the response to a field in r²SCAN", "program": "dft", "known_error": "In our tests of r²SCAN on 200 measured infrared and Raman lines of 41 crystals, half of the frequencies were within 1.6% and nine in ten within 7%, soft ones worst, but no intensity was compared with a measurement."}, "notes": ["By symmetry, the optical modes are 3A1, seen in Raman spectra alone; and 4B2 + 7E, seen in both Raman and infrared spectra.", "Only a few kinds of bond are examined in naming a mode's motion, so it may also stretch others.", "The lines are at their harmonic, transverse frequencies. Stability away from Γ wasn't calculated. Intensities are areas, averaged over directions and for a mole of the formula as it's written. A relative one has the largest as 100, and is null where symmetry forbids the line. Brackets give the direction of the field that is absorbed. Only the main shares of the kinetic energy are given.", "The values leave out spin–orbit coupling.", "The remaining notes are on the crystal's structure and ground state.", "r²SCAN+rVV10 puts Cu's and Ag's filled d levels too high, so such a compound's gap is typically 0.6 to 1.1 eV too narrow, and can close."], "values": {"infrared_active_lines": 11, "strongest_line_cm-1": 336, "its_intensity_km_per_mol": 1188, "total_intensity_km_per_mol": 2159, "highest_polar_longitudinal_frequency_cm-1": 381, "lines": [{"frequency_cm-1": 31, "symmetry": "E (⊥ c)", "relative_intensity": 0, "raman_active": true, "kinetic_energy": "Te 40%, Ag 40%"}, {"frequency_cm-1": 68, "symmetry": "E (⊥ c)", "relative_intensity": 0, "raman_active": true, "kinetic_energy": "As 39%, Te 36%, Al 23%"}, {"frequency_cm-1": 97, "symmetry": "E (⊥ c)", "relative_intensity": 0, "raman_active": true, "kinetic_energy": "As 65%, Al 27%"}, {"frequency_cm-1": 105, "symmetry": "A1", "relative_intensity": null, "raman_active": true, "kinetic_energy": "Te 77%"}, {"frequency_cm-1": 110, "symmetry": "B2 (∥ c)", "relative_intensity": 0, "raman_active": true, "kinetic_energy": "Ag 54%, As 36%"}, {"frequency_cm-1": 127, "symmetry": "E (⊥ c)", "relative_intensity": 2, "raman_active": true, "kinetic_energy": "Te 57%, Ag 40%"}, {"frequency_cm-1": 157, "symmetry": "B2 (∥ c)", "relative_intensity": 2, "raman_active": true, "kinetic_energy": "Te 51%, Ag 28%, As 17%"}, {"frequency_cm-1": 189, "symmetry": "A1", "relative_intensity": null, "raman_active": true, "kinetic_energy": "As 79%, Te 18%"}, {"frequency_cm-1": 295, "symmetry": "E (⊥ c)", "relative_intensity": 24, "raman_active": true, "kinetic_energy": "Al 84%, Te 15%", "motion": "stretches Al–Te"}, {"frequency_cm-1": 319, "symmetry": "E (⊥ c)", "relative_intensity": 3, "raman_active": true, "kinetic_energy": "Al 71%, As 29%", "motion": "stretches Al–As"}, {"frequency_cm-1": 336, "symmetry": "E (⊥ c)", "relative_intensity": 100, "raman_active": true, "kinetic_energy": "Al 73%, As 27%", "motion": "stretches Al–As"}, {"frequency_cm-1": 357, "symmetry": "B2 (∥ c)", "relative_intensity": 49, "raman_active": true, "kinetic_energy": "Al 78%, As 20%", "motion": "stretches Al–As"}, {"frequency_cm-1": 376, "symmetry": "B2 (∥ c)", "relative_intensity": 0, "raman_active": true, "kinetic_energy": "Al 96%", "motion": "stretches Al–As"}, {"frequency_cm-1": 380, "symmetry": "A1", "relative_intensity": null, "raman_active": true, "kinetic_energy": "Al 87%", "motion": "stretches Al–Te and Al–As"}]}, "structure": {"cell": {"a": 4.123, "c": 12.369}, "sites": [["Ag", "1a", 0, 0, 0], ["Al", "1d", 0, 0, 0.5], ["Al", "2f", 0.5, 0.5, 0.2775], ["As", "2g", 0, 0.5, 0.3886], ["Te", "2g", 0, 0.5, 0.8522]], "relaxed_in": "r²SCAN+rVV10", "starting_structure": "a calculated one, made by putting other elements into a structure from the Materials Project or the Crystallography Open Database and relaxing it with the learned potential PET-OMat"}, "ground_state": {"method": "r²SCAN+rVV10", "program": "dft", "energy_above_hull_meV_per_atom": 32, "magnetic_order": "none"}, "notes_on_the_results": {"notes": ["The Born charges, as means over directions and each element's atoms, are 1.08 for Ag, 2.22 for Al, −2.18 for As and −1.69 for Te. A line's dipole needn't follow from the mean Born charges, since their principal values run from −2.15 to −1.13 for Te."]}, "run_times": {"this_property": ["r²SCAN+rVV10 finite-difference Γ-point phonons with their ground state (8 atoms, 128 k-points): 50 s on 16 vCPUs (AMD EPYC).", "r²SCAN DFPT permittivity and Born charges with their ground state (8 atoms, 128 k-points, 432-point k-mesh for the density and further k-points of its own for the field's response): 34 s on 16 vCPUs (AMD EPYC).", "Together these used 22 vCPU-minutes."]}}